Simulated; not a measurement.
{"formula": "LaNi2", "space_group": "P6/mmm", "property": "plasma frequency and Fermi velocity", "method": {"name": "r²SCAN", "program": "The DFT code and BoltzTraP2 26.3.1", "known_error": "In our tests on 28 metals, its plasma frequencies missed the measured ones by 13% in the median and were mostly too high, most of all in the magnets Fe and FeSn, at 1.7 and 2.6 times the measured."}, "notes": ["BoltzTraP2 interpolated the bands from 392 irreducible k-points. The sums over the Fermi surface are at 300 K, without spin–orbit coupling. The plasma frequency is Drude's, unscreened. All electrons are taken to have one mean free path λ, which isn't calculated. Correlations that make electrons heavier are left out.", "These are the figures of the magnetic order that is given, and can change much with that order."], "caution": "The crystal's structure or ground state is in some doubt; see the notes after the results.", "structure": {"cell": {"a": 4.043, "c": 4.057}, "sites": [["La", "1a", 0, 0, 0], ["Ni", "2d", "1/3", "2/3", 0.5]], "relaxed_in": "r²SCAN", "starting_structure": "a calculated one from the Alexandria database"}, "values": {"plasma_frequency_eV": 3.0, "rms_fermi_velocity_1e5_m_per_s": 4.04, "resistivity_times_mean_free_path_1e-16_ohm_m2": 23.9, "lowest_plasma_frequency_eV": 2.99, "highest_plasma_frequency_eV": 3.0, "resistivity_times_mean_free_path_along_best_axis_1e-16_ohm_m2": 22.9, "resistivity_times_mean_free_path_along_worst_axis_1e-16_ohm_m2": 24.4}, "ground_state": {"method": "r²SCAN", "program": "dft", "energy_above_hull_meV_per_atom": 13, "magnetic_order": "antiferromagnetic"}, "notes_on_the_results": {"notes": ["The plasma frequency is 2.99 eV in the ab plane and 3.00 along c, with a root mean square of 3.00. On their own k-mesh, these sums have 0.40 states per eV and atom at the Fermi level.", "The resistivity times λ is 24.4 × 10⁻¹⁶ Ω m² in the ab plane and 22.9 along c, with a harmonic mean of 23.9.", "The remaining notes are on the crystal's structure and ground state.", "DFT often gives a metal weak moments that the real one lacks, so this one's may not be real."]}, "run_times": {"this_property": ["r²SCAN single point with band energies, 5 runs (6 atoms, 2,312 k-points, spin-polarised): from 15 s (bands at 150 k-points) to 23 s (bands at 320 k-points) on 16 vCPUs (AMD EPYC), summing to 98 s.", "BoltzTraP2, band interpolation and Boltzmann transport, 3 runs (6 atoms, 10 bands): from 8 s (76 irreducible k-points) to 10 s (392 irreducible k-points) on 4 vCPUs (AMD EPYC), summing to 27 s.", "Together these used 28 vCPU-minutes."]}}